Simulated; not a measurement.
{"series": "Hf(N(CH3)2)3(Cp)* + H* → Hf(N(CH3)2)2(Cp)* + HN(CH3)2* (Cp is cyclopentadienyl, C5H5), on the clean faces of conductors", "what_changes": "the face", "about": "These values are gathered from the members' own records, and the series may have further members that aren't given here. A pair of members is compared in the methods that have both. The methods disagree on it if two put it in opposite orders, each by more than any stated margin, and it's otherwise too close to tell if one is within that margin. Signs are counted likewise. A percentage is null where the mean size is within the margin. Agreement between methods doesn't show that they're right.", "quantities": [{"quantity": "the reaction's energy, in eV", "methods_and_checks": ["Plane-wave PAW DFT. rev-vdW-DF2 made the structures and vibrations, from starts that learned potentials proposed, and r²SCAN+rVV10, optB88-vdW and RPBE are single points on those structures. optB88-vdW is close kin to rev-vdW-DF2, so their agreement shows little, and RPBE has no dispersion, so it binds large fragments too weakly. A star marks what is adsorbed. Each fragment is alone in its cell on a clean face, where a film that grows is crowded and rough. Energies are electronic, with no zero-point energy unless they say so. Against 9 binding energies of H, O and small molecules on Ru, Rh and Ir, derived from measurements, the mean absolute error was 0.33 eV (29% of the mean size) in rev-vdW-DF2, 0.49 (43%) in r²SCAN+rVV10, 0.33 (29%) in optB88-vdW and 0.29 (25%) in RPBE. In rev-vdW-DF2, all of them were too strong. RPBE's error is mostly that of NH₃ and two alkanes, which it binds too weakly or not at all. In rev-vdW-DF2, 7 differences between them of over 0.2 eV (0.61 on average) were 25% off, and 100% had the right sign. So rev-vdW-DF2 missed our pass mark (0.2 eV and 25%, with differences under 50% off and 85% right in sign). Trends between faces are barely tested. No measured case had a halogen, a precursor or a large ligand, or was on Mo or a compound. In all 26 whole reactions that were checked against tabulated enthalpies (of metal halides, carbonyls and RuO₄), all four methods put the way from the gaseous precursor to the film too far uphill, by a mean 1.6 to 1.9 eV a molecule (47% to 57% of the mean size). Their spread doesn't show this error, and how it's shared among the steps is unknown."], "members": [{"member": "HfN(100)", "rev-vdW-DF2": -0.53, "r²SCAN+rVV10": -0.29, "optB88-vdW": -0.37, "RPBE": -0.84}, {"member": "HfSi(210)", "note": "Hf(N(CH3)2)3(Cp)* is taken as it lands from the gas, with no full bond from its Hf to the slab. A form with one may be much lower, and may be the one in which it lands on another face.", "rev-vdW-DF2": -1.95, "r²SCAN+rVV10": -2.07, "optB88-vdW": -1.83, "RPBE": -1.61}]}, {"quantity": "the barrier, as the rise from the reactants to the highest of them, the top and the products, in eV"}]}